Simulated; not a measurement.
{"formula": "KNiPdBr6", "space_group": "C2", "property": "relaxed structure and formation energy", "method": {"name": "r²SCAN+U+rVV10 (U = 2.4 eV on Ni)", "program": "dft", "known_error": "On oxides and halides with a U in our tests, it missed measured formation enthalpies by 0.03 eV per atom and volumes by 2% on average. Its competing phases and elements may have used any of our builds. Put on one zero, their energies agreed within 0.13 meV per atom in nine of ten, but about one magnetic run in fifty ended in another state."}, "notes": ["A learned potential took the relaxation's first steps, and DFT finished it. No distortion of lower symmetry was looked for, except any that an order of spins or orbitals brings, so the crystal may be unstable against one.", "The hull is built from a list of measured and predicted phases of these elements, in the same method. Most of those were relaxed by a learned potential and then loosely by DFT, which in a few left the potential's cell as it was.", "The energies of the metals with a U, and of O₂, F₂ and Cl₂, each have a shift that is fitted to measured formation enthalpies.", "A label such as Br1 counts that element's sites, in the structure's order.", "Our list of phases has no other structure of this formula, so none was compared.", "Its gap is called direct or indirect in the zone of the magnetic cell, which is twice as large as the crystal's primitive cell and folds its bands.", "r²SCAN+U+rVV10 can choose the wrong magnetic order, or give one to a crystal that really has none."], "caution": "Some of these results are doubtful; see the notes after them.", "values": {"formation_energy_eV_per_atom": -0.771, "energy_above_hull_meV_per_atom": 74, "band_gap_eV": 0.5, "gap_is_direct": false, "least_direct_gap_eV": 0.57, "density_g_per_cm3": 4.23, "volume_Å3_per_atom": 29.85, "magnetic_order": "antiferromagnetic", "kind_of_order_is_decided_in_this_method": false, "net_moment_μB_per_formula_unit": 0.0, "dimensions_of_bonding": 3, "is_polar": true, "nearest_neighbours_Å": {"Pd–Br": 2.48, "Ni–Br": 2.5, "K–Br": 3.2}, "neighbours": {"K": "6 Br (2 at 3.20, 2 at 3.21 and 2 at 3.22 Å) [KBr₆ octahedron, angles 79 to 105°]", "Ni": "6 Br (2 at 2.50, 2 at 2.56 and 2 at 2.58 Å) [NiBr₆ octahedron, angles 82 to 101°]", "Pd": "6 Br (2 at 2.48, 2 at 2.49 and 2 at 2.71 Å) [PdBr₆ octahedron, angles 83 to 96°]", "Br1": "1 Pd at 2.48 Å, 1 Ni at 2.56 Å (Pd–Br–Ni 97°) and 1 K at 3.21 Å", "Br2": "1 Ni at 2.50 Å, 1 Pd at 2.71 Å (Ni–Br–Pd 94°) and 1 K at 3.20 Å", "Br3": "1 Pd at 2.49 Å, 1 Ni at 2.58 Å (Pd–Br–Ni 97°) and 1 K at 3.22 Å"}, "shortest_distances_of_other_pairs_Å": {"Ni–Pd": 3.77}, "lowest_mixture_of_other_formulas": [{"formula": "K2PdBr6", "space_group": "P4/mnc", "share_of_atoms": 0.5, "formation_energy_eV_per_atom": -1.112, "structure_is_by_analogy": true}, {"formula": "NiBr2", "space_group": "R-3m", "share_of_atoms": 0.333, "formation_energy_eV_per_atom": -0.666, "structure_is_from": "the Materials Project"}, {"formula": "PdBr2", "space_group": "P2_1/c", "share_of_atoms": 0.167, "formation_energy_eV_per_atom": -0.4, "structure_is_by_analogy": true}], "energy_above_that_mixture_meV_per_atom": 74}, "structure": {"cell": {"a": 6.706, "b": 11.152, "c": 7.188, "beta": 91.88}, "sites": [["K", "2a", 0, 0, 0], ["Ni", "2b", 0, 0.3336, 0.5], ["Pd", "2b", 0, 0.6715, 0.5], ["Br", "4c", 0.1332, 0.5071, 0.7011], ["Br", "4c", 0.1774, 0.1903, 0.7159], ["Br", "4c", 0.1829, 0.8241, 0.6933]], "relaxed_in": "r²SCAN+U+rVV10 (U = 2.4 eV on Ni)", "before_relaxation": {"source": "a calculated one from the Alexandria database", "space_group": "C2", "cell": {"a": 6.813, "b": 11.396, "c": 7.425, "beta": 91.38}, "sites": [["K", "2a", 0, 0, 0], ["Ni", "2b", 0, 0.332, 0.5], ["Pd", "2b", 0, 0.6675, 0.5], ["Br", "4c", 0.1279, 0.5022, 0.6939], ["Br", "4c", 0.1745, 0.192, 0.7085], ["Br", "4c", 0.1874, 0.8179, 0.6857]]}}, "notes_on_the_results": {"notes": ["Through its 6 Br, Ni shares edges with 3 Pd. Through its 6 Br, Pd shares edges with 3 Ni. That count leaves out K.", "The formation energy is relative to bcc K, Ni's fitted energy, fcc Pd (ferromagnetic in r²SCAN+rVV10, unlike the real metal; the moments lower that metal by about 10 meV per Pd atom) and solid Br₂.", "The magnetic order is undecided, since the lowest states are too close to rank with confidence.", "The gap depends on the order: in r²SCAN+U+rVV10 and on the same k-points, another state, with a net moment of 3.0 μB per formula unit, has a gap that is 0.08 eV narrower.", "Occupations of the d shells' natural orbitals, out of 1 for each spin, with U = 2.4 eV on Ni: Ni, majority 1.00 × 5 and minority 1.00 × 3, 0.20, 0.19.", "The electrons with a U may settle in several states, and this is the lowest that a search found in this cell.", "The crystal has moments on Pd, which has no U, and in our tests on such compounds the gap in r²SCAN+U+rVV10 was typically a third of HSE06's."]}, "run_times": {"relaxation_and_ground_state": ["The learned potential PET-OMat, first guess at the structure, which DFT may not use (9 atoms): 12 s on 4 vCPUs (AMD EPYC).", "r²SCAN+U+rVV10 single point, 9 runs: from 15 s (9 atoms, 48 k-points, light settings) to 28 s (9 atoms, 48 k-points, spin-polarised, light settings) on 4 vCPUs (Intel Xeon), summing to 3.5 min.", "r²SCAN+U+rVV10 single point, 16 runs (spin-polarised): from 12 s (18 atoms, 24 k-points, light settings) to 39 s (18 atoms, 96 k-points) on 16 vCPUs (Intel Xeon), summing to 6.3 min.", "r²SCAN+U+rVV10 search for the lowest filling of the orbitals, 2 runs (spin-polarised, light settings): 46 s (18 atoms, 9 k-points) and 49 s (9 atoms, 12 k-points) on 4 vCPUs (Intel Xeon).", "r²SCAN+U+rVV10 relaxation (9 atoms, 63 k-points, spin-polarised, 7 steps): 27 s on 16 vCPUs (Intel Xeon).", "r²SCAN+U+rVV10 single point with band energies, 3 runs (18 atoms, 96 k-points, spin-polarised): from 58 s (bands at 15 k-points) to 5.2 min (bands at 94 k-points) on 16 vCPUs (Intel Xeon), summing to 9.1 min.", "Together these used 4.6 vCPU-hours."]}}